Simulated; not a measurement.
{"material": "amorphous P₀.₇Si₀.₃O₂.₃₅ on 4H-SiC", "family": "amorphous insulators on GaN and silicon carbide", "design": {"channel": "4H-SiC", "host": "P", "guest": "Si", "share": 0.3, "nitrogen": 0}, "what": "one cell of amorphous P₀.₇Si₀.₃O₂.₃₅", "formula": "O80P24Si10", "method": "Quenched from the melt with the learned potential PET-MAD, which also gave the vibrations, and relaxed with its cell in r²SCAN (our DFT code). The gap with vibrations is from one snapshot, so its difference from the gap at rest is noisy. A gap is at Γ. It passes over one filled level for every 20 anions, and up to as many empty ones that are spread over fewer than ten atoms. The optical permittivity is from r²SCAN in VASP.", "check_against_measurements": {"summary": "Barriers for holes were compared with 18 photoemission values from three groups, mostly of simple oxides on GaN. A change of insulator within one group's values was 0.63 eV off, against 1.03 eV for predicting no change, but among the metal oxides alone it was hardly better than predicting no change. Barriers for electrons failed the same check (1.6 eV off, no better than no change), and oxynitrides, the interface's own dipole and the other properties are unchecked.", "properties": {"barrier for holes": {"bar": "missed, with an error in a change of 0.63 eV, where 0.5 was allowed and predicting no change gives 1.03", "least_change_taken_as_resolved": "0.65 eV"}}, "failed": {"barrier for electrons": "an error in a change of 1.63 eV, against a bar of 0.50 and 1.60 for predicting no change"}}, "known_limit": "Against 12 measured cases on GaN and SiC, ten of this method's conduction edges were within about 0.8 eV, as often high as low. MgO's was about 3 eV too low, and that of an oxide of Al and Ti 1.5 eV too high. So a change in the barrier for electrons between insulators was no better than predicting none.", "caveats": ["By our own rule, a cell is partly crystallised if its cations' strongest Bragg peak is over half a perfect crystal's. Glassy ones have 0.15 to 0.4 of it, and some lie between.", "The hybrid's gaps of these glasses can miss those of real films by about 2 eV either way. Silica's is 9.9 eV against a measured 8.9 (Afanas'ev and Stesmans, 2000), and MgO's barriers on GaN are 2.3 eV for holes and 0.1 for electrons, against a measured 1.2 and 2.8 (Supardan and colleagues, 2019)."], "quench_ps": 14.1, "partly_crystallised": false, "density_g_cm3": 1.949, "optical_permittivity_zz": 1.943, "gap_ev": {"r2scan": 5.471, "hse06": 6.587, "dielectric_dependent_pbe0": 10.163, "dielectric_dependent_pbe0_with_vibrations": 9.572}, "cations": {"P": {"anions_around": 4.0, "median_bond_angstrom": 1.567}, "Si": {"anions_around": 4.1, "median_bond_angstrom": 1.623}}, "largest_force_left_ev_angstrom": 0.054, "structure_from_learned_potential": {"lattice_angstrom": [[12.698, 0.0, 0.0], [0.0, 12.698, 0.0], [0.0, 0.0, 12.698]], "sites_fractional": [["O", 0.6897, 0.2092, 0.687], ["P", 0.8718, 0.0457, 0.9647], ["O", 0.2892, 0.7256, 0.904], ["O", 0.1086, 0.0893, 0.0961], ["P", 0.5258, 0.0733, 0.1324], ["O", 0.0297, 0.7306, 0.4435], ["O", 0.5024, 0.0054, 0.0289], ["O", 0.67, 0.6998, 0.9192], ["Si", 0.2145, 0.8056, 0.8344], ["O", 0.6564, 0.3586, 0.071], ["O", 0.6762, 0.4129, 0.6865], ["P", 0.8283, 0.2554, 0.4764], ["O", 0.1252, 0.1258, 0.6924], ["O", 0.1656, 0.5752, 0.4638], ["O", 0.1282, 0.9127, 0.619], ["O", 0.9445, 0.8385, 0.5952], ["P", 0.0309, 0.1723, 0.0874], ["Si", 0.0454, 0.9444, 0.8827], ["O", 0.3559, 0.5676, 0.9939], ["O", 0.0455, 0.627, 0.6195], ["O", 0.9308, 0.1456, 0.0158], ["O", 0.0516, 0.3989, 0.6748], ["O", 0.8086, 0.5358, 0.5819], ["O", 0.3854, 0.3887, 0.0861], ["O", 0.3907, 0.5117, 0.6255], ["Si", 0.3484, 0.0055, 0.7512], ["O", 0.9527, 0.9506, 0.9695], ["O", 0.7379, 0.5939, 0.7693], ["Si", 0.6336, 0.4154, 0.9592], ["O", 0.0685, 0.2794, 0.0338], ["O", 0.5581, 0.1863, 0.0849], ["Si", 0.9283, 0.1488, 0.2937], ["O", 0.7927, 0.0136, 0.0529], ["O", 0.2624, 0.868, 0.4781], ["O", 0.9372, 0.9012, 0.4014], ["O", 0.2189, 0.4802, 0.295], ["O", 0.5373, 0.1811, 0.5645], ["P", 0.3318, 0.5996, 0.6885], ["O", 0.5891, 0.8717, 0.9219], ["O", 0.3313, 0.7069, 0.6494], ["O", 0.4905, 0.4062, 0.4935], ["P", 0.0102, 0.9225, 0.6445], ["P", 0.447, 0.2012, 0.6531], ["O", 0.4796, 0.7097, 0.933], ["P", 0.6577, 0.1561, 0.5797], ["P", 0.8455, 0.4911, 0.4725], ["O", 0.5627, 0.757, 0.7544], ["O", 0.7211, 0.5098, 0.9458], ["O", 0.8646, 0.3657, 0.5112], ["O", 0.8339, 0.7299, 0.4661], ["O", 0.2728, 0.0935, 0.8166], ["P", 0.1104, 0.3337, 0.9298], ["O", 0.1591, 0.2432, 0.8569], ["O", 0.0189, 0.1029, 0.3705], ["Si", 0.0485, 0.6162, 0.4937], ["P", 0.7577, 0.6139, 0.8906], ["O", 0.4998, 0.5569, 0.1337], ["O", 0.9723, 0.0336, 0.6103], ["O", 0.2792, 0.4135, 0.4858], ["P", 0.5364, 0.9885, 0.9087], ["P", 0.5759, 0.7615, 0.8675], ["O", 0.1701, 0.0455, 0.4805], ["P", 0.2264, 0.9527, 0.5443], ["P", 0.3936, 0.4638, 0.5073], ["O", 0.6926, 0.0498, 0.561], ["O", 0.6517, 0.3283, 0.8682], ["O", 0.5177, 0.4647, 0.9569], ["O", 0.8604, 0.2387, 0.3606], ["O", 0.4328, 0.9637, 0.8501], ["O", 0.1826, 0.2204, 0.3764], ["O", 0.9513, 0.2134, 0.7189], ["O", 0.2785, 0.8934, 0.7739], ["P", 0.9238, 0.801, 0.4559], ["P", 0.2466, 0.5063, 0.4019], ["O", 0.7759, 0.4945, 0.3831], ["O", 0.0881, 0.0652, 0.8758], ["O", 0.5056, 0.2836, 0.7279], ["O", 0.3489, 0.2417, 0.6109], ["O", 0.6089, 0.0672, 0.8694], ["P", 0.9939, 0.4334, 0.7678], ["O", 0.4407, 0.0684, 0.2069], ["P", 0.988, 0.1587, 0.6252], ["P", 0.3784, 0.6452, 0.9085], ["O", 0.2215, 0.551, 0.7136], ["P", 0.1601, 0.1326, 0.8042], ["O", 0.8713, 0.4391, 0.7585], ["P", 0.1178, 0.1472, 0.4339], ["O", 0.3611, 0.5599, 0.4297], ["O", 0.0029, 0.3629, 0.8722], ["O", 0.9803, 0.212, 0.193], ["O", 0.9994, 0.9141, 0.7654], ["Si", 0.1088, 0.614, 0.7265], ["O", 0.1828, 0.4197, 0.9441], ["O", 0.3931, 0.5882, 0.8007], ["Si", 0.6301, 0.3085, 0.7452], ["O", 0.0631, 0.2019, 0.5346], ["O", 0.1352, 0.8645, 0.9167], ["O", 0.8795, 0.1731, 0.5454], ["O", 0.6363, 0.0308, 0.1776], ["O", 0.7442, 0.2019, 0.1355], ["O", 0.8339, 0.0679, 0.8596], ["O", 0.3024, 0.0052, 0.6229], ["P", 0.6366, 0.2657, 0.1475], ["O", 0.9619, 0.5267, 0.459], ["O", 0.0331, 0.5455, 0.8055], ["P", 0.4436, 0.485, 0.0636], ["O", 0.8435, 0.0648, 0.249], ["O", 0.8617, 0.6501, 0.9198], ["O", 0.6064, 0.2891, 0.2548], ["Si", 0.7546, 0.0761, 0.1586], ["O", 0.7083, 0.241, 0.492], ["O", 0.4435, 0.0948, 0.7134], ["Si", 0.7725, 0.494, 0.6965], ["O", 0.1357, 0.7288, 0.7709]]}, "structure_after_r2scan": {"lattice_angstrom": [[13.042, -0.45, -0.302], [-0.45, 12.439, 0.205], [-0.302, 0.205, 12.126]], "sites_fractional": [["O", 0.6671, 0.2086, 0.6823], ["P", 0.8846, 0.0249, 0.956], ["O", 0.3101, 0.7379, 0.9206], ["O", 0.0838, 0.0741, 0.1359], ["P", 0.528, 0.0229, 0.1285], ["O", 0.0158, 0.7512, 0.4382], ["O", 0.4991, 0.9676, 0.0125], ["O", 0.6824, 0.7019, 0.9213], ["Si", 0.2227, 0.8093, 0.8552], ["O", 0.6342, 0.3347, 0.0801], ["O", 0.6856, 0.4165, 0.6874], ["P", 0.8217, 0.2584, 0.4723], ["O", 0.143, 0.1174, 0.7055], ["O", 0.1568, 0.6064, 0.4502], ["O", 0.1228, 0.9169, 0.6039], ["O", 0.944, 0.8329, 0.6084], ["P", 0.027, 0.164, 0.0944], ["Si", 0.0692, 0.9404, 0.9036], ["O", 0.37, 0.5732, 0.0164], ["O", 0.049, 0.6371, 0.6179], ["O", 0.941, 0.1371, 0.9985], ["O", 0.0362, 0.4036, 0.6687], ["O", 0.8318, 0.5366, 0.5938], ["O", 0.3874, 0.398, 0.132], ["O", 0.3827, 0.5374, 0.6203], ["Si", 0.3511, 0.0157, 0.7464], ["O", 0.969, 0.9407, 0.9765], ["O", 0.7615, 0.5939, 0.7833], ["Si", 0.6098, 0.4009, 0.9652], ["O", 0.0921, 0.2638, 0.0433], ["O", 0.5438, 0.1488, 0.0939], ["Si", 0.9161, 0.15, 0.2906], ["O", 0.8083, 0.9899, 0.0475], ["O", 0.24, 0.8954, 0.447], ["O", 0.9091, 0.9116, 0.412], ["O", 0.2073, 0.5334, 0.2686], ["O", 0.5271, 0.1927, 0.5343], ["P", 0.327, 0.6147, 0.6922], ["O", 0.6079, 0.8727, 0.8892], ["O", 0.3282, 0.7286, 0.6621], ["O", 0.4739, 0.4519, 0.4735], ["P", 0.0161, 0.924, 0.6494], ["P", 0.4401, 0.2149, 0.6218], ["O", 0.4962, 0.712, 0.937], ["P", 0.6387, 0.1591, 0.5663], ["P", 0.8467, 0.4985, 0.4744], ["O", 0.5677, 0.7249, 0.7432], ["O", 0.6956, 0.502, 0.9528], ["O", 0.8669, 0.3683, 0.5094], ["O", 0.8283, 0.7193, 0.4744], ["O", 0.3004, 0.1066, 0.8283], ["P", 0.1292, 0.3303, 0.9376], ["O", 0.1825, 0.2484, 0.8647], ["O", 0.0061, 0.1089, 0.3742], ["Si", 0.0443, 0.6344, 0.4858], ["P", 0.7577, 0.6062, 0.9126], ["O", 0.5388, 0.5522, 0.129], ["O", 0.9707, 0.0316, 0.6099], ["O", 0.2681, 0.4478, 0.4647], ["P", 0.5452, 0.9798, 0.8921], ["P", 0.5883, 0.7515, 0.8575], ["O", 0.1683, 0.0758, 0.4816], ["P", 0.2165, 0.9689, 0.5298], ["P", 0.3814, 0.5034, 0.4926], ["O", 0.6628, 0.0494, 0.552], ["O", 0.6257, 0.3195, 0.8675], ["O", 0.4953, 0.4398, 0.9633], ["O", 0.8548, 0.24, 0.3555], ["O", 0.4495, 0.954, 0.8156], ["O", 0.154, 0.2551, 0.3713], ["O", 0.9619, 0.1985, 0.7327], ["O", 0.2688, 0.911, 0.7889], ["P", 0.9104, 0.8048, 0.465], ["P", 0.2354, 0.5489, 0.3835], ["O", 0.7655, 0.4986, 0.3898], ["O", 0.1257, 0.0612, 0.9056], ["O", 0.4994, 0.3074, 0.6922], ["O", 0.3438, 0.2456, 0.57], ["O", 0.6122, 0.0766, 0.8774], ["P", 0.9956, 0.4273, 0.7742], ["O", 0.4529, 0.9929, 0.2089], ["P", 0.9726, 0.1579, 0.6244], ["P", 0.3881, 0.6518, 0.9228], ["O", 0.2185, 0.5556, 0.7079], ["P", 0.1863, 0.1322, 0.8177], ["O", 0.8756, 0.4277, 0.7792], ["P", 0.1036, 0.1684, 0.4345], ["O", 0.3478, 0.6078, 0.4195], ["O", 0.0206, 0.3493, 0.8772], ["O", 0.9643, 0.2169, 0.1838], ["O", 0.0258, 0.9166, 0.7756], ["Si", 0.1131, 0.6153, 0.73], ["O", 0.1947, 0.4266, 0.9563], ["O", 0.3841, 0.5919, 0.8114], ["Si", 0.619, 0.3126, 0.7361], ["O", 0.0518, 0.2109, 0.542], ["O", 0.1469, 0.8528, 0.9449], ["O", 0.8659, 0.1714, 0.5509], ["O", 0.642, 0.99, 0.1591], ["O", 0.7336, 0.1743, 0.0982], ["O", 0.8425, 0.033, 0.8439], ["O", 0.3011, 0.006, 0.615], ["P", 0.6371, 0.2267, 0.1451], ["O", 0.9585, 0.5383, 0.4475], ["O", 0.0396, 0.5419, 0.8133], ["P", 0.454, 0.4824, 0.0817], ["O", 0.8321, 0.0586, 0.249], ["O", 0.8557, 0.6309, 0.9696], ["O", 0.6408, 0.2292, 0.2646], ["Si", 0.754, 0.0515, 0.142], ["O", 0.705, 0.2456, 0.4838], ["O", 0.4415, 0.1132, 0.6988], ["Si", 0.7869, 0.4935, 0.7098], ["O", 0.1464, 0.7265, 0.7868]]}, "run_times": ["r²SCAN and HSE06 on the channel's crystal in our DFT code (8 atoms): 8 s on 16 vCPUs (Intel Xeon).", "melt, quench and vibrations of the glass with PET-MAD, 6 runs (114 atoms): 2,326 to 2,442 s each on 4 vCPUs (AMD EPYC).", "r²SCAN relaxation of the glass in our DFT code, 5 runs (114 atoms): 423 to 877 s each on 16 vCPUs (AMD EPYC, Intel Xeon).", "levels of the glass in our DFT code, once with HSE06 and twice with dielectric-dependent PBE0, 5 runs (114 atoms): 280 to 1,039 s each on 16 vCPUs (AMD EPYC, Intel Xeon).", "r²SCAN relaxation of the glass in our DFT code, with no result: 3,830 s on 16 vCPUs (AMD EPYC).", "melt and quench of the insulator on the channel with PET-MAD, 10 runs (284 atoms): 1,264 to 2,350 s each on 16 vCPUs (AMD EPYC, Intel Xeon).", "r²SCAN relaxation of the stack in our DFT code, 10 runs (380 atoms): 287 to 740 s each on 16 vCPUs (AMD EPYC, Intel Xeon)."]}